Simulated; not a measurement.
{"formula": "EuO", "space_group": "Fm-3m", "property": "the elastic constants, and the bulk, shear and Young's moduli", "method": {"name": "small strains, starting from the crystal as relaxed in revPBE", "program": "our DFT code", "run_in": "revPBE", "as_run": ["Our DFT code strained the relaxed crystal, in revPBE."], "in_general": "The cell is strained slightly along each independent direction, its atoms are relaxed, and the elastic constants are read from the stresses, in the ground state's own method and magnetic order. The moduli are Hill's means for a dense polycrystal at 0 K. They say how a perfect crystal gives at first, and nothing of when it yields or breaks. Our DFT code, VASP or ABINIT gives the forces and stresses, and our own scripts fit the constants to them. Outside our DFT code they also relax the atoms, and they correct VASP's stress for its cutoff.", "caveats": ["The ground state's runs didn't search the filling of the open d or f shell, so a state of lower energy, perhaps with a gap, may have been missed."]}, "notes": ["Our DFT code strained the relaxed crystal, in revPBE."], "values": {"bulk_modulus_in_GPa": 88, "shear_modulus_in_GPa": 58, "Young's_modulus_in_GPa": 143}, "structure": {"cell": {"a": 5.115}, "sites": [["Eu", "4a", 0, 0, 0], ["O", "4b", 0.5, 0.5, 0.5]], "relaxed_in": "revPBE", "starting_structure": "a measured one from the Crystallography Open Database"}, "notes_on_the_results": {"notes": ["Elastic constants in GPa (atoms relaxed under strains of about 2%): C₁₁ = 174, C₁₂ = 44.5, C₄₄ = 54.4.", "A polycrystal, by Hill's mean: bulk modulus 87.8 GPa, shear modulus 58.4 GPa, Young's modulus 143 GPa, Poisson's ratio 0.23."]}, "run_times": {"this_calculation": ["Our DFT code, revPBE relaxation in a fixed cell for the elastic constants, 2 runs (2 atoms, 23×23×23 k-mesh, spin-polarised, 1 step): 14 to 15 s each on 16 vCPUs (Intel Xeon).", "Our DFT code, revPBE relaxation in a fixed cell for the elastic constants (2 atoms, 23×23×23 k-mesh, spin-polarised, 1 step): 11 s on 4 vCPUs (Intel Xeon).", "Together these used 8.5 vCPU-minutes."]}}